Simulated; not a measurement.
{"formula": "RbAlThTe4", "space_group": "P2_1/m", "property": "relaxed structure and formation energy", "method": {"name": "r²SCAN+rVV10", "program": "our DFT code"}, "notes": ["A learned potential took the relaxation's first steps, and DFT finished it. No distortion of lower symmetry was looked for, except any that an order of spins or orbitals brings, so the crystal may be unstable against one.", "The values with spin–orbit coupling rest on a further run, with no atom moved. All the others leave it out. In our tests on ThN and ThTe, the coupling raised the formation energy by 0.01 eV per atom in our DFT code, but by 0.06 and 0.03 in VASP.", "The hull is built from a list of measured and predicted phases of these elements, in the same method. Most of those were relaxed by a learned potential and then loosely by DFT, which in a few left the potential's cell as it was.", "In our tests the cohesive energies of Th to Cm missed by up to 1 eV per atom.", "A label such as Te1 counts that element's sites, in the structure's order.", "The formation energy is relative to bcc Rb, fcc Al, fcc Th and trigonal Te.", "Our list of phases has no other structure of this formula, so none was compared.", "Thorium has no stable isotope, so this crystal is radioactive.", "The gap in r²SCAN+rVV10 is typically 20 to 30% too narrow, by our tests.", "With spin–orbit coupling a gap in r²SCAN+rVV10 is usually too narrow, so it needn't be nearer the real one than the gap without."], "structure": {"cell": {"a": 7.221, "b": 7.543, "c": 9.889, "beta": 109.37}, "sites": [["Rb", "2e", 0.2294, 0.25, 0.0517], ["Al", "2e", 0.776, 0.25, 0.6731], ["Th", "2e", 0.2327, 0.25, 0.5567], ["Te", "2e", 0.5535, 0.25, 0.4079], ["Te", "2e", 0.5835, 0.25, 0.8499], ["Te", "4f", 0.0244, 0.513, 0.7138]], "relaxed_in": "r²SCAN+rVV10", "before_relaxation": {"source": "a calculated one from the Alexandria database", "space_group": "P2_1/m", "cell": {"a": 7.274, "b": 7.629, "c": 10.202, "beta": 109.14}, "sites": [["Rb", "2e", 0.2346, 0.25, 0.0512], ["Al", "2e", 0.7734, 0.25, 0.6657], ["Th", "2e", 0.2308, 0.25, 0.5546], ["Te", "2e", 0.5487, 0.25, 0.4083], ["Te", "2e", 0.579, 0.25, 0.8382], ["Te", "4f", 0.0227, 0.5125, 0.7073]]}}, "values": {"formation_energy_eV_per_atom": -1.133, "energy_above_hull_meV_per_atom": 30, "cohesive_energy_eV_per_atom": 4.12, "band_gap_eV": 1.31, "gap_is_direct": false, "least_direct_gap_eV": 1.58, "density_g_per_cm3": 5.59, "volume_Å3_per_atom": 36.3, "magnetic_order": "none", "formation_energy_with_spin_orbit_eV_per_atom": -1.125, "band_gap_with_spin_orbit_eV": 1.19, "least_direct_gap_with_spin_orbit_eV": 1.5, "dimensions_of_bonding": 3, "is_polar": false, "nearest_neighbours_Å": {"Al–Te": 2.57, "Th–Te": 3.13, "Rb–Te": 3.52}, "neighbours": {"Rb": "9 Te at 3.52 to 4.42 Å and 1 Al at 4.07 Å", "Al": "4 Te (1 at 2.57, 1 at 2.58 and 2 at 2.61 Å) [AlTe₄ tetrahedron, angles 99 to 113°]", "Th": "8 Te (6 at 3.13 to 3.24 and 2 at 4.05 Å) and 2 Al at 3.70 and 3.84 Å [1 more Te at 4.63 Å]", "Te1": "1 Al at 2.58 Å, 3 Th (1 at 3.13 and 2 at 4.05 Å) and 1 Rb at 3.52 Å", "Te2": "1 Al at 2.57 Å, 1 Th at 3.15 Å and 4 Rb (1 at 3.73, 2 at 4.02 and 1 at 4.42 Å)", "Te3": "1 Al at 2.61 Å, 2 Th at 3.19 and 3.24 Å and 2 Rb at 3.74 and 3.84 Å"}, "lowest_mixture_of_other_formulas": [{"formula": "RbAlTe2", "space_group": "C2/c", "share_of_atoms": 0.571, "formation_energy_eV_per_atom": -0.967, "structure_is_from": "Alexandria"}, {"formula": "ThTe2", "space_group": "Pnma", "share_of_atoms": 0.429, "formation_energy_eV_per_atom": -1.425, "structure_is_by_analogy": true}], "energy_above_that_mixture_meV_per_atom": 30}, "notes_on_the_results": {"notes": ["Through its 4 Te, Al shares edges with 4 Th. Through its 8 Te, Th shares edges with 4 Al and 4 Th, and corners with 2 Th. That count leaves out Rb.", "No moments survive from a start with parallel spins.", "The band gap is indirect, from Γ to the zone-boundary point k = (0.5, 0, 0). The least direct gap lies at a point near k = (0.33, 0, −0.17). Here k is in the reciprocal axes of the conventional cell."], "on_the_method": {"known_error": "On compounds with a large volume per atom in our tests, it missed measured formation enthalpies by 0.06 eV per atom and volumes by 1.7% on average. Its competing phases and elements may have used any of our builds. Put on one zero, their energies agreed within 0.13 meV per atom in nine of ten, but about one magnetic run in fifty ended in another state."}}, "run_times": {"relaxation_and_ground_state": ["The learned potential PET-MAD, first guess at the structure, which DFT may not use (14 atoms): 17 s on 4 vCPUs (Intel Xeon).", "Our DFT code, r²SCAN+rVV10 single point (14 atoms, 3×3×3 k-mesh, spin-polarised): 22 s on 16 vCPUs (Intel Xeon).", "Our DFT code, r²SCAN+rVV10 single point (14 atoms, 18 k-points): 15 s on 4 vCPUs (Intel Xeon).", "Our DFT code, r²SCAN+rVV10 relaxation, 2 runs (14 atoms): 25 s (72 k-points, 4 steps) and 26 s (3×3×3 k-mesh, 8 steps) on 16 vCPUs (Intel Xeon).", "Our DFT code, r²SCAN+rVV10 single point with band energies, 2 runs (14 atoms, 24 k-points): 17 s (bands at 29 k-points) and 22 s (bands at 56 k-points) on 16 vCPUs (Intel Xeon).", "Our DFT code, r²SCAN+rVV10 single point with band energies (14 atoms, 24 k-points, bands at 10 k-points): 25 s on 4 vCPUs (Intel Xeon).", "Our DFT code, r²SCAN+rVV10+SOC single point with band energies, 2 runs (14 atoms, 18 k-points): 32 s (with a search for the band edges over many further k-points) and 44 s (bands at 14 k-points) on 16 vCPUs (Intel Xeon).", "Together these used 54 vCPU-minutes."]}}